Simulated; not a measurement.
{"formula": "Cu2Ga2Se3S", "space_group": "C2", "property": "electric field gradients and quadrupole couplings", "method": {"name": "r²SCAN", "program": "dft", "known_error": "In our tests on 74 crystals, 83 quadrupole couplings of various elements lay typically 10% from the measured ones, and within 25% four times in five, though small ones can be far off."}, "notes": ["The gradients are for atoms at rest. Vzz is the tensor's principal value of largest size. A coupling is the size of eQVzz/h, for the isotope's tabulated quadrupole moment Q (Stone, IAEA, INDC(NDS)-0833, 2021). A site's number counts its element's sites in the structure's order.", "The remaining notes are on the crystal's structure and ground state.", "r²SCAN puts Cu's and Ag's filled d levels too high, so such a compound's gap is typically 0.6 to 1.1 eV too narrow, and can close."], "caution": "Some of these results are doubtful; see the notes after them.", "structure": {"cell": {"a": 12.236, "b": 5.542, "c": 5.526, "beta": 116.52}, "sites": [["Cu", "4c", 0.1178, 0, 0.8518], ["Ga", "4c", 0.1232, 0.4804, 0.3787], ["Se", "2a", 0, 0.7396, 0], ["Se", "4c", 0.2502, 0.735, 0.7567], ["S", "2b", 0, 0.241, 0.5]], "relaxed_in": "r²SCAN", "starting_structure": "a calculated one from the Open Quantum Materials Database"}, "values": {"sites": {"Cu": {"Vzz_1e21_V_per_m2": -1.48, "asymmetry": 0.74, "Vzz_axis": "towards a neighbouring S", "isotope": "63Cu", "quadrupole_coupling_size_MHz": 7.86, "highest_NQR_line_MHz": 4.27}, "Ga": {"Vzz_1e21_V_per_m2": -0.43, "asymmetry": 0.69, "isotope": "69Ga", "quadrupole_coupling_size_MHz": 1.78, "highest_NQR_line_MHz": 0.957}, "Se1": {"Vzz_1e21_V_per_m2": -18.3, "asymmetry": 0.63}, "Se2": {"Vzz_1e21_V_per_m2": -17.0, "asymmetry": 0.8}, "S": {"Vzz_1e21_V_per_m2": -7.19, "asymmetry": 0.87, "isotope": "33S", "quadrupole_coupling_size_MHz": 12.1, "highest_NQR_line_MHz": 6.75}}}, "ground_state": {"method": "r²SCAN", "program": "dft", "energy_above_hull_meV_per_atom": 4, "magnetic_order": "none"}, "notes_on_the_results": {"notes": ["By Löwdin's projections, Cu's d orbitals hold 9.82 electrons, and dxy + dx²−y² − (dxz + dyz)/2 − dz² is +0.02, with z along the axis of Vzz. These counts move charge from anions to cations, so they compare only between sites with like neighbours, and to about 0.03 electron. A positive imbalance makes Vzz more positive, but uneven p orbitals, which aren't counted, often outweigh it.", "Where the asymmetry is near 1, Vzz's sign and axis say little."]}, "run_times": {"this_property": ["r²SCAN single point with electric field gradients (8 atoms, 245 k-points): 54 s on 4 vCPUs (Intel Xeon).", "r²SCAN single point (8 atoms, 245 k-points): 20 s on 4 vCPUs (AMD EPYC).", "Together these used 4.9 vCPU-minutes."]}}